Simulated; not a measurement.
{"material": "amorphous Ge₄₁Sb₂₅Se₃₄", "nominal_atomic_percent": {"Ge": 41.0, "Sb": 25.0, "Se": 34.0}, "how_its_cells_were_made": "A learned potential (a NEP) cooled 6 melts of about 100 atoms (starting temperature 1200 K) at 0.7 K/ps, under 0.3 GPa, and another, PET-MAD, annealed them. VASP, in r²SCAN+rVV10 without spin, then relaxed each glass's atoms and volume at 0 K. The melts were cooled under a load, which was chosen to bring six trial glasses near their measured densities. So fast a quench leaves more disorder than a real glass has, and the composition may really crystallise or unmix.", "cell": "Number 6 of 6. One cell's values scatter about the glass's.", "atoms_in_the_cell": {"Ge": 42, "Sb": 26, "Se": 35}, "structure": {"method": "A learned potential's quench, last relaxed in r²SCAN+rVV10 by our DFT code.", "cubic_cell_side_angstrom": 14.232, "positions_angstrom": {"Ge": [[11.1, 13.95, 5.95], [12.95, 12.69, 10.79], [3.92, 11.69, 5.16], [4.26, 2.21, 12.19], [4.26, 6.03, 4.19], [12.62, 0.75, 7.68], [13.39, 0.17, 12.53], [8.29, 2.56, 10.49], [7.29, 4.43, 6.8], [10.34, 10.78, 8.57], [7.41, 5.84, 10.32], [3.59, 8.9, 7.91], [10.51, 7.71, 10.79], [13.08, 1.7, 2.61], [8.15, 9.87, 9.08], [5.36, 13.14, 11.57], [7.11, 11.11, 0.47], [11.77, 8.81, 8.88], [0.94, 1.08, 1.28], [0.64, 7.94, 5.27], [4.16, 11.13, 8.75], [9.19, 11.77, 12.21], [5.99, 5.67, 12.37], [5.05, 5.62, 6.68], [10.94, 9.89, 0.64], [5.16, 4.15, 1.11], [7.82, 1.98, 6.71], [9.19, 6.06, 7.65], [7.4, 11.57, 6.19], [2.08, 2.43, 13.64], [11.4, 8.16, 13.05], [0.82, 6.4, 7.21], [11.07, 1.57, 1.15], [7.63, 8.04, 7.55], [9.94, 11.76, 6.3], [5.18, 2.8, 4.31], [2.89, 3.86, 4.01], [4.29, 9.31, 5.59], [13.07, 7.66, 3.58], [3.83, 9.41, 11.78], [0.08, 8.96, 0.43], [0.11, 1.83, 6.3]], "Sb": [[2.59, 0.22, 3.22], [9.51, 1.4, 4.7], [12.73, 13.55, 3.83], [6.11, 13.06, 4.32], [13.27, 3.65, 4.54], [2.61, 4.46, 6.64], [6.67, 12.05, 8.8], [14.2, 9.94, 8.92], [6.52, 6.01, 2.54], [10.07, 5.02, 10.27], [3.15, 5.85, 0.13], [11.39, 7.4, 6.64], [0.83, 13.74, 5.37], [1.96, 11.6, 3.27], [11.13, 1.54, 12.73], [12.08, 4.21, 12.38], [7.29, 13.81, 0.63], [2.81, 8.22, 3.66], [3.45, 11.53, 0.83], [5.43, 7.23, 8.81], [11.69, 5.06, 1.25], [13.98, 3.51, 10.34], [1.66, 7.7, 9.37], [12.34, 10.21, 3.03], [6.95, 9.07, 5.2], [9.9, 13.48, 1.85]], "Se": [[11.25, 6.14, 3.64], [8.73, 0.96, 8.6], [7.31, 4.02, 4.24], [0.23, 10.08, 6.14], [10.56, 12.7, 10.17], [0.27, 6.88, 1.84], [5.26, 1.95, 2.07], [10.94, 3.31, 5.72], [8.61, 9.37, 1.02], [5.95, 10.82, 12.53], [3.26, 12.75, 7.22], [5.48, 10.5, 2.13], [11.92, 2.12, 9.51], [1.0, 1.41, 11.55], [3.65, 5.44, 11.87], [4.31, 0.05, 13.44], [13.49, 10.6, 11.62], [13.92, 13.16, 8.63], [5.85, 7.23, 14.15], [8.31, 8.66, 11.16], [10.32, 9.94, 4.73], [11.03, 12.21, 14.01], [1.84, 2.37, 7.93], [13.67, 7.53, 12.77], [12.96, 5.37, 7.68], [3.01, 11.61, 10.81], [10.0, 6.56, 0.01], [7.97, 13.96, 12.36], [9.66, 3.42, 1.63], [2.59, 9.25, 14.03], [0.9, 4.44, 13.87], [6.34, 3.4, 13.35], [5.63, 0.96, 5.95], [6.42, 3.7, 9.52], [0.17, 13.29, 0.18]]}}, "density": {"method": "The volume that VASP's r²SCAN+rVV10 gave after the learned potential's quench.", "known_error": "It was about 4% under the measured density in 32 chalcogenide glasses and films.", "g_per_cm3": 5.17}, "thermal_conductivity": {"method": "Calculated by the harmonic theory of Allen and Feldman, in r²SCAN+rVV10 without spin, by our plane-wave PAW DFT code. That relaxed the cell's atoms again at its volume, to 0.003 eV/Å, and found its force constants by perturbation theory, at 300 eV and Γ. They were interpolated to 4×4×4 wavevectors. The long-ranged forces of the Born charges are left out in this cell, where the filled and empty levels at that k-point, which may be a defect's, lie within 0.5 eV, and the levels there are smeared by 0.05 eV. A mode's diffusivity sums its couplings to the others by the heat flux, and we gave that sum's delta function a Gaussian's standard deviation of 0.39 meV, which is four spacings of the lower half of the modes. The modes have Bose–Einstein statistics, and the structure is frozen at every temperature. Anharmonicity, the long free paths of sound waves, any electrons' heat and a film's interfaces are left out.", "known_error": "It usually reads low, and it failed its check on changes. For about 35 chalcogenide glasses and films at room temperature, it gave a median of about 0.75 of the measured value, and 0.6 to 1.15 for eight in ten. Most bulk selenides read about 0.7, as did Ge₂Sb₂Te₅, the best-measured film, while one laboratory's films and two Te-rich glasses mostly read high. It followed the changes among bulk Ge–Ga–Se glasses, but among like tellurides it did worse than assuming none. Other temperatures are unchecked, and many such glasses soften or crystallise below 600 K.", "at_300_k_w_per_m_k": 0.179, "along_x_y_and_z_at_300_k_w_per_m_k": [0.174, 0.175, 0.188], "by_temperature_w_per_m_k": {"100 K": 0.163, "150 K": 0.172, "200 K": 0.176, "250 K": 0.178, "300 K": 0.179, "400 K": 0.18, "500 K": 0.181, "600 K": 0.181}}, "run_times": ["r²SCAN+rVV10 relaxation, perturbation theory and Allen–Feldman sums in our DFT code (103 atoms): 1,037 s on 16 vCPUs (AMD EPYC)."]}